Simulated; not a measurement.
{"formula": "K3AlS3", "space_group": "C2/m", "property": "orbital make-up of the electronic states", "method": {"name": "r²SCAN+rVV10, with Löwdin's projections of the states", "program": "our DFT code", "known_error": "In our tests on 61 crystals, our DFT code and VASP agreed within 0.05 eV on a centre and 1 point on a share nine times in ten, but another choice of orbitals often changes a share by 10 to 60% of itself, and typically moves a centre by 0.1 eV, or by 0.3 for an early metal's d and 0.7 for a metal's p."}, "notes": ["Our DFT code projects the states on free atoms' orbitals, made orthogonal by Löwdin's method, and our own script averages over energy, so counts and shares are approximate.", "A shell's centre is the mean energy of the middle 80% of its filled states, over all its element's atoms, and its marks are the means around their 10% and 90% points. Its count includes its share of the bonds, so a formally empty shell has one too.", "Energies are from the valence-band top, and states are counted down to −17 eV. A shell may have gaps between its marks, so its centre is a mean and needn't be a level. Weight in a distant band can pull a mark far out, and the centre too.", "The shares of the highest filled and the lowest empty state are means over any states that are degenerate with them. Those within 0.3 eV can differ, since a flatter band nearby can outweigh that state.", "The remaining notes are on the crystal's structure and ground state.", "The gap in r²SCAN+rVV10 is typically 20 to 30% too narrow, by our tests."], "caution": "Some of these results are doubtful; see the notes after them.", "values": {"filled_shells": {"K 3p": {"electrons_per_atom": 6.0, "centre_eV": -12.92, "lower_mark_eV": -13.3, "upper_mark_eV": -12.7}, "Al 3p": {"electrons_per_atom": 1.7, "centre_eV": null, "lower_mark_eV": null, "upper_mark_eV": -1.5}, "S 3p": {"electrons_per_atom": 5.1, "centre_eV": -1.18, "lower_mark_eV": -3.3, "upper_mark_eV": -0.2}}, "shares_within_0.3_eV_of_the_valence_band_top_percent": {"S 3p": 97, "the rest": 3}, "shares_within_0.3_eV_of_the_conduction_band_bottom_percent": {"S 3p": 5, "Al 3p": 2, "the rest": 94}, "shares_of_the_highest_filled_state_percent": {"S 3p": 98, "the rest": 2}, "shares_of_the_lowest_empty_state_percent": {"S 3p": 1, "Al 3p": 1, "the rest": 97}}, "structure": {"cell": {"a": 8.397, "b": 12.754, "c": 7.454, "beta": 102.19}, "sites": [["K", "4g", 0, 0.1796, 0], ["K", "4h", 0, 0.2527, 0.5], ["K", "4i", 0.39, 0, 0.1439], ["Al", "4i", 0.1662, 0, 0.6473], ["S", "4i", 0.1041, 0, 0.33], ["S", "8j", 0.2076, 0.3564, 0.2281]], "relaxed_in": "r²SCAN+rVV10", "starting_structure": "a calculated one, made by putting other elements into a structure from the Materials Project or the Crystallography Open Database and relaxing it with the learned potential PET-OMat"}, "ground_state": {"method": "r²SCAN+rVV10", "program": "our DFT code", "energy_above_hull_meV_per_atom": 0, "magnetic_order": "none"}, "notes_on_the_results": {"notes": ["Part of Al 3p lies far down, among the s bands, which pull its lower mark down to −12.0 eV, and can pull its centre too, which comes out at −5.59 eV, so neither is given as a value.", "The highest energy at which K 3p holds most of the states is −12.68 eV, and the next band begins 0.30 eV above that.", "The rest of the states lies in shells that aren't named, such as most elements' outer s, or in no orbital, as between the atoms. At the conduction-band bottom it is so large that the named shells are a poor description. Most metals' empty p shells aren't projected on, so their neighbours' counts and shares take in part of that weight.", "The remaining notes are on the crystal's structure and ground state.", "Learned potentials relaxed some other structures of this formula and put them higher, and DFT didn't calculate them, so one may still be lower."]}, "run_times": {"this_property": ["Our DFT code, r²SCAN+rVV10 single point with density of states (14 atoms, 4×4×4 k-mesh, 8×8×8 k-mesh for the density of states): 45 s on 16 vCPUs (Intel Xeon)."]}}